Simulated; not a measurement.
{"formula": "LaBO3", "space_group": "P2_1/m", "property": "point defect", "of": {"defect": "interstitial O"}, "method": {"name": "r²SCAN supercell at one k-point, searched from several starting structures in PBEsol, relaxed in VASP, given its energies by single points in our DFT code, corrected for its size, and set against HSE06's band edges", "program": "VASP 6.6.1 for the supercells' structures, with our DFT code for their energies, our DFT code for the band edges and the permittivity, and pydefect 0.10.1 for the correction", "known_error": "This sort of defect wasn't checked systematically, but donors' levels deeper than 0.1 eV were 0.4 eV from measured ones on average, and anion vacancies' 0.6 eV; formation energies were 0.5 eV off for Schottky and Frenkel pairs, nearly all in halides, and a like calculation of neutral oxygen vacancies was 0.8 eV off. All those tests but the oxygen vacancies' had VASP's energies for the supercells, and not our DFT code's. The cells weren't relaxed again in our DFT code, which would usually change the energies only slightly. A capture's relaxation and emission peak are more sensitive to that."}, "notes": ["Charges from +2 to −2 were calculated, in a supercell of 60 atoms whose images lie 10.0 Å apart. There, at one mean-value k-point, away from Γ, VASP relaxed 16 defect structures with PBEsol, and then, with r²SCAN, the best at each charge that the defect held. A relaxation stops, often at its first step in the second functional, once it is predicted to gain under 4 meV more in the first or 8 meV in the second, and that gain is counted. One that runs out of steps may have up to 50 meV left. The size correction (after Kumagai and Oba) uses a static permittivity of 11.9 to 17.5 by axis.", "The remaining notes are on the crystal's structure and ground state.", "A real form can lie above another if it is made at high pressure or temperature. DFT can also misrank two forms, as r²SCAN puts rutile above anatase, and hcp Co above bcc.", "The gap in r²SCAN is typically 20 to 30% too narrow, by our tests."], "caution": "Some of these results are doubtful; see the notes after them.", "structure": {"cell": {"a": 4.188, "b": 5.09, "c": 6.339, "beta": 107.87}, "sites": [["La", "2e", 0.12, 0.25, 0.2756], ["B", "2e", 0.4974, 0.25, 0.753], ["O", "2e", 0.8264, 0.25, 0.8836], ["O", "4f", 0.3421, 0.0173, 0.6721]], "relaxed_in": "r²SCAN", "starting_structure": "a measured one from the Crystallography Open Database"}, "values": {"host_band_gap_eV": 6.25, "stable_charges": [1, 0, -2], "further_charges_may_be_stable": true, "transition_levels": [{"charges": "+1/0", "above_valence_band_eV": 0.61, "below_conduction_band_eV": 5.64}, {"charges": "0/-2", "above_valence_band_eV": 1.88, "below_conduction_band_eV": 4.37}], "formation_energy_with_fermi_level_at_valence_band_top_eV": {"+2": 1.75, "+1": 1.73, "0": 2.34, "-1": 4.32, "-2": 6.11}, "formation_energy_with_fermi_level_in_mid_gap_eV": -0.15, "growth_for_these_energies": {"favours_the_defect": "most", "chemical_potentials_from_elements_at_0_K_eV": {"O": -1.1}, "in_equilibrium_with": ["O₂ gas at 1000 K and 1 bar"]}, "opposite_growth": {"chemical_potentials_from_elements_at_0_K_eV": {"O": -4.66}, "in_equilibrium_with": ["solid La₂₆O₂₇(BO₃)₈ from the Materials Project", "solid LaB₆ from the Materials Project"], "adds_to_formation_energy_eV": 3.56}, "unpaired_electrons": {"+1": 1, "0": 0, "-2": 0}, "capture_of_a_carrier": {"charge_before": 0, "captures": "electron", "zero_phonon_line_eV": 4.27, "relaxation_energy_eV": null, "mean_phonon_energy_meV": null, "huang_rhys_factor": null, "classical_barrier_to_nonradiative_capture_eV": null, "emission_peak_if_radiative_eV": null, "emission_width_at_300_K_eV": null}}, "ground_state": {"method": "r²SCAN", "program": "our DFT code", "energy_above_hull_meV_per_atom": 16, "magnetic_order": "none"}, "notes_on_the_results": {"notes": ["Aligned by the mean electrostatic potential, HSE06's valence-band top lies 0.76 eV below r²SCAN's, and its conduction-band bottom 0.71 eV above r²SCAN's, whose gap is 4.78 eV with the supercell's settings. Unless it is said below, a deep level stays put while those edges move, so its depth changes by that edge's shift.", "The formation energies and levels are from single points in our DFT code with r²SCAN, at the same k-point, on the structures that VASP relaxed: the perfect cell's and the defect's at charges of +2, +1, 0, −1 and −2. The elements' energies are our DFT code's too, as the chemical potentials are. The structures, the spins, the orbitals that decide which states count and the relaxation that follows a capture are VASP's. So are r²SCAN's own gap and band edges above, and the energy by which the perfect crystal traps a carrier, which therefore compares only roughly with the energies here.", "The level (0/−2) takes more than one electron at once, but there the charge −1 lies 0.10 eV higher, so near that a negative U isn't shown.", "At a charge of −2, it has 1 B at 1.42 Å. At a charge of 0, it has 1 B at 1.45 Å and 1 O at 1.51 Å. At a charge of +1, with one unpaired electron and 64% of the atoms' spin on two O, it has 1 O at 1.41 Å.", "From its element at 0 K, whatever else that would form, it costs 1.10 eV less.", "At a charge of 0 the defect can capture an electron from the conduction-band bottom, which frees 4.27 eV. The energy that the atoms then give to phonons is uncertain, since before they move the captured carrier may lie partly in a band, so it isn't given, and nor is what follows from it. Any error in HSE06's gap passes into these energies. This capture is at the level (0/−1), 1.98 eV above the valence-band top and 4.27 eV below the conduction-band bottom. That isn't among the levels above, since the state at a charge of −1 misses being stable by 0.10 eV where it comes nearest. In that state, with one unpaired electron and 92% of the atoms' spin on two O, it has 1 B at 1.42 Å.", "Much of the conduction-band bottom lies on La, whose 4f levels r²SCAN misplaces, so the defect's levels are less sure than usual.", "O₂ is taken as no richer than at 1000 K and 1 bar, and all else is at 0 K. With the Fermi level less than 3.20 eV below the conduction-band bottom its energy is below zero, so it would form until it had pushed the Fermi level back.", "At a charge of +2, where it isn't stable, the last carriers may be the band's own, which only so small a cell holds near the defect. The level (+1/0) lies inside r²SCAN's own valence band, and would leave the gap if it moved with that edge to HSE06's. By this method, the last hole at a charge of +1 is bound hardly more deeply, if at all, than one that traps itself in the perfect crystal, which gains 0.56 eV with its self-interaction avoided. So it may belong or pass to the host, and that charge may not be stable. Each charge's spin was chosen at a k-point that splits degenerate levels, and in PBEsol unless another came close there, so a higher one may be the true one. Only its likeliest places were calculated, so a lower one may have been missed. Only the nearest neighbours are listed, so longer bonds may be left out. HSE06 often makes so wide a gap too narrow, by a few tenths of an eV or, in the widest, by over 2 eV, so levels may lie further from one edge or both than is given, and one just inside the true gap may be missed. The edges' error also passes into the formation energies of charged states, and of those with a shallow or localised carrier.", "The remaining notes are on the crystal's structure and ground state.", "The crystal lies 16 meV per atom above another structure of this formula, a measured one (COD 2208746) in space group Pnma."]}, "run_times": {"this_property": ["Our DFT code, r²SCAN single point (10 atoms, 72 k-points): 7 s on 4 vCPUs (AMD EPYC).", "Our DFT code, HSE06 single point with band energies (10 atoms, 40 k-points, bands at 3 k-points): 35 s on 16 vCPUs (AMD EPYC).", "Our DFT code, r²SCAN single point with band energies (10 atoms, 144 k-points, bands at 4 k-points): 9 s on 4 vCPUs (AMD EPYC).", "Our DFT code, r²SCAN DFPT Γ-point phonons, permittivity and Born charges with their ground state (10 atoms, 72 k-points, further k-points of its own for the field's response): 13 s on 16 vCPUs (AMD EPYC).", "pydefect, finite-size charge corrections, 18 runs: 1 to 4 s each on 4 vCPUs (AMD EPYC), summing to 44 s.", "Our DFT code, r²SCAN single point, 6 runs (1 k-point): from 12 s (61 atoms, charged cell) to 27 s (61 atoms, spin-polarised, charged cell) on 4 vCPUs (Intel Xeon), summing to 2.0 min.", "Its runs, timed or not, include those on the perfect crystal, and any on an element, but not those behind its hull of competing phases."]}}